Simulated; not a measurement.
{"formula": "AgInSe2", "space_group": "I-42d", "property": "doping limits", "method": {"name": "r²SCAN+rVV10 supercells of the charged native defects, at one k-point, corrected for their size, and set against HSE06's band edges", "program": "VASP 6.6.1, with our DFT code for the band edges and the permittivity, and pydefect 0.10.1 for the correction", "known_error": "Where two crystals' limits differed by 0.75 eV or more, the one with the lower value had reached the higher measured carrier density in 26 of 26 p-type pairs, mostly against three oxides, and 36 of 47 n-type ones, and in wide gaps the limits can be too hopeful by 0.7 eV or more."}, "notes": ["A limit is the Fermi level at which the first of these native defects costs nothing, and says nothing of whether a dopant dissolves or is shallow.", "The remaining notes are on the crystal's structure and ground state.", "r²SCAN+rVV10 puts Cu's and Ag's filled d levels too high, so such a compound's gap is typically 0.6 to 1.1 eV too narrow, and can close."], "structure": {"cell": {"a": 6.117, "c": 11.803}, "sites": [["Ag", "4a", 0, 0, 0], ["In", "4b", 0, 0, 0.5], ["Se", "8d", 0.2555, 0.25, 0.125]], "relaxed_in": "r²SCAN+rVV10", "starting_structure": "a measured one from the Crystallography Open Database"}, "values": {"host_band_gap_eV": 0.93, "p_type_limit_above_valence_band_eV": -0.02, "n_type_limit_below_conduction_band_eV": -0.13, "growth_for_these_limits": "the best for each doping"}, "ground_state": {"method": "r²SCAN+rVV10", "program": "our DFT code", "energy_above_hull_meV_per_atom": 0, "magnetic_order": "none"}, "notes_on_the_results": {"notes": ["The limits are from vacancies of Ag, In and Se; interstitial Ag, In and Se; the antisites Se on Ag, Se on In, Ag on Se, In on Se, In on Ag and Ag on In. Net charges are in brackets, with any spin. With its electrons paired, each is taken at its usual charges, or, if it has none, at growing charges of both signs, up to one that is too great for it, and beyond 4 only as far as its ions' full charges lead. Unpaired electrons are tried where one of those states has a level for them. A listed state needn't be the defect's stable one anywhere in the gap, and at a high charge may include carriers that the host traps beside it. The supercell has 48 atoms, and its images lie 11.3 Å apart. There, at one mean-value k-point, away from Γ, VASP relaxed 53 defect structures with PBEsol, and then, with r²SCAN+rVV10, each defect's best at each charge that it held. A relaxation stops, often at its first step in the second functional, once it is predicted to gain under 4 meV more in the first or 8 meV in the second, and that gain is counted. One that runs out of steps may have up to 50 meV left. The size correction (after Kumagai and Oba) uses a static permittivity of 10.5 to 11.1 by axis, from our DFT code's perturbation theory with r²SCAN. That functional gives this crystal a direct gap of only 0.41 eV, so the permittivity is a rough one, from a coarse k-mesh that avoids the points of high symmetry.", "Aligned by the mean electrostatic potential, HSE06's valence-band top lies 0.35 eV below r²SCAN+rVV10's, and its conduction-band bottom 0.24 eV above r²SCAN+rVV10's, whose gap is 0.35 eV with the supercell's settings. The chemical potentials are bounded by the crystal's competing phases, calculated in our DFT code with r²SCAN+rVV10 at 0 K. Any lower form of its own formula is ignored.", "p-type limit: −0.02 eV, counted from the valence-band top into the gap, and so inside the band. Only with the Fermi level there would In on Ag (2+) cost nothing. By HSE06's edges that is too near the edge to tell whether p-type doping is hindered. This is in the growth that favours p-type doping most, with chemical potentials, counted from the elements at 0 K, of −0.16 eV for Ag, −1.73 eV for In and −0.05 eV for Se, in equilibrium with solid Ag₂Se from the Materials Project and solid AgSe₂ (structure by analogy). The limit depends on how stable solid AgSe₂ really is, for which only a predicted structure was used.", "In that growth, with the Fermi level at the valence-band top, the formation energies, in the order in which the donors would pin it, are 0.03 eV for In on Ag (2+), 0.32 eV for interstitial Ag (+), 1.97 eV for interstitial In (3+), 1.75 eV for the Se vacancy (2+), 3.19 eV for In on Se (3+), 2.25 eV for interstitial In (2+, spin 1/2), 1.17 eV for Se on Ag (+), 1.29 eV for In on Ag (+, spin 1/2), 1.29 eV for Se on In (+), 3.26 eV for In on Se (2+, spin 1/2), 1.95 eV for Ag on Se (+), 2.67 eV for interstitial In (+), 2.97 eV for the Se vacancy (+, spin 1/2) and 3.28 eV for In on Se (+). In on Ag (2+) has 4 Se at 2.61 Å, where Ag had 4 Se at 2.64 Å.", "n-type limit: −0.13 eV, counted from the conduction-band bottom into the gap, and so inside the band. Only with the Fermi level there would the Ag vacancy (−) cost nothing. By HSE06's edges that is too near the edge to tell whether n-type doping is hindered. This is in the growth that favours n-type doping most, with chemical potentials, counted from the elements at 0 K, of 0.00 eV for Ag, −0.82 eV for In and −0.59 eV for Se, in equilibrium with elemental Ag and solid AgIn₃Se₅ (structure by analogy).", "In that growth, with the Fermi level at the conduction-band bottom, the formation energies, in the order in which the acceptors would pin it, are 0.13 eV for the Ag vacancy (−), 1.38 eV for Ag on In (2−), 2.49 eV for the In vacancy (3−), 2.19 eV for the Se vacancy (2−), 2.32 eV for the In vacancy (2−, spin 1/2), 1.38 eV for Ag on In (−, spin 1/2), 3.26 eV for interstitial Se (2−), 1.67 eV for the Se vacancy (−, spin 1/2), 2.52 eV for Ag on Se (−), 2.72 eV for interstitial Se (−, spin 1/2) and 2.92 eV for In on Se (−). Where a defect costs more at a greater charge, by these energies it never takes that charge with the Fermi level in the gap. For a lower form of interstitial Se (2−) there is only a rough estimate from PBEsol, by which it would pin the Fermi level later. Around the Ag vacancy (−), its 4 nearest Se (at first 2.64 Å away) move about 0.25 Å inwards.", "Se on Ag (3+), Se on Ag (2+), Se on In (3+), Se on In (2+), Ag on Se (3+), Ag on Se (2+), In on Se (5+) and In on Se (4+) are left out, since each doesn't hold that charge here, and takes electrons from the valence band or from distant atoms. Ag on Se (3−), Ag on Se (2−), In on Se (3−) and In on Se (2−) are left out, since each doesn't hold that charge here, and gives electrons to the conduction band or to distant atoms. Whether a defect holds a charge was tested only in PBEsol or r²SCAN, so a state that is left out might be held with the Fermi level between r²SCAN's band edge and HSE06's. Both limits lie beyond r²SCAN's own band edges, so such a state could pin the Fermi level sooner. A hole or an electron in a wide orbital that is made of a band's own states is taken to move with that band's edge from r²SCAN to HSE06. The formation energies above include that change, which is 0.24 eV for the Se vacancy (+, spin 1/2) and 0.24 eV for In on Ag (+, spin 1/2)."]}, "run_times": {"this_property": ["Our DFT code, r²SCAN single point, 2 runs (8 atoms): 8 s (75 k-points) and 14 s (200 k-points) on 4 vCPUs.", "Our DFT code, r²SCAN single point with band energies, 3 runs (8 atoms, 5×5×5 k-mesh): from 10 s (bands at 3 k-points) to 20 s (bands at 70 k-points) on 4 vCPUs (AMD EPYC), summing to 40 s.", "Our DFT code, HSE06 single point, 2 runs (8 atoms, 75 k-points): 35 to 37 s each on 16 vCPUs (AMD EPYC).", "Our DFT code, r²SCAN DFPT permittivity and Born charges with their ground state (8 atoms, 75 k-points): 2.3 min on 16 vCPUs (AMD EPYC).", "Our DFT code, r²SCAN DFPT Γ-point phonons with their ground state (8 atoms, 75 k-points): 11 min on 16 vCPUs (AMD EPYC).", "pydefect, finite-size charge corrections, 79 runs: 2 to 3 s each on 4 vCPUs, summing to 3.1 min.", "Its runs, timed or not, include those on the perfect crystal, and any on an element, but not those behind its hull of competing phases."]}}